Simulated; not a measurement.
{"formula": "La2O2Se", "space_group": "P-3m1", "property": "point defect", "of": {"defect": "V on La's site"}, "method": {"name": "HSE06 supercell at one k-point, with the atoms held where r²SCAN left them after a search in PBEsol, and corrected for its size", "program": "VASP 6.6.1, with our DFT code for the band gap and the permittivities, and pydefect 0.10.1 for the correction", "known_error": "Twelve levels of V to Ni in five semiconductors, none an oxide or halide, lay 0.2 eV too near the valence band on average and up to 0.75."}, "notes": ["Charges from +3 to −4 were calculated, in a supercell of 50 atoms whose images lie 10.1 Å apart. There, at one mean-value k-point, away from Γ, VASP relaxed 45 defect structures with PBEsol, and then, with r²SCAN, the best at each charge that the defect held. A relaxation stops, often at its first step in the second functional, once it is predicted to gain under 4 meV more in the first or 8 meV in the second, and that gain is counted. One that runs out of steps may have up to 50 meV left. The size correction (after Kumagai and Oba) uses a static permittivity of 15.7 to 16.2 by axis.", "Only the nearest neighbours are listed, so longer bonds may be left out.", "The remaining notes are on the crystal's structure and ground state.", "The gap in r²SCAN is typically 20 to 30% too narrow, by our tests."], "caution": "Some of these results are doubtful; see the notes after them.", "values": {"host_band_gap_eV": 3.38, "stable_charges": [2, 1, 0, -1, -2], "transition_levels": [{"charges": "+2/+1", "above_valence_band_eV": 0.75, "below_conduction_band_eV": 2.63}, {"charges": "+1/0", "above_valence_band_eV": 1.39, "below_conduction_band_eV": 2.0}, {"charges": "0/-1", "above_valence_band_eV": 2.12, "below_conduction_band_eV": 1.26}, {"charges": "-1/-2", "above_valence_band_eV": 3.15, "below_conduction_band_eV": 0.23}]}, "structure": {"cell": {"a": 4.093, "c": 7.172}, "sites": [["La", "2d", "1/3", "2/3", 0.2885], ["O", "2d", "1/3", "2/3", 0.6236], ["Se", "1a", 0, 0, 0]], "relaxed_in": "r²SCAN", "starting_structure": "a measured one from the Crystallography Open Database"}, "ground_state": {"method": "r²SCAN", "program": "our DFT code", "energy_above_hull_meV_per_atom": 0, "magnetic_order": "none"}, "notes_on_the_results": {"notes": ["VASP then ran HSE06 on eight of the defect's structures and on the perfect cell, with the atoms held. Those are the states that were stable in r²SCAN or might become so, with any other spin that lay lowest in PBEsol but that neither of the two could hold, and the hybrid hasn't tested any other charge. The valence-band top is the perfect cell's highest level, moved by r²SCAN's step from its k-point to the true top, and the gap of 3.4 eV is HSE06's by our DFT code.", "As the Fermi level rises through the gap, the defect's charge goes from +2 to +1, then 0, then −1, then −2. (+2/+1) lies 0.75 eV above the valence-band top and 2.63 eV below the conduction-band bottom. (+1/0) lies 1.39 eV above the valence-band top and 2.00 eV below the conduction-band bottom. (0/−1) lies 2.12 eV above the valence-band top and 1.26 eV below the conduction-band bottom. (−1/−2) lies 3.15 eV above the valence-band top and 0.23 eV below the conduction-band bottom.", "Counting from the valence-band top, the study from r²SCAN's energies, in the same gap, has (+2/+1) at 1.12 eV; (+1/0) at 1.63 eV; (0/−1) at 2.20 eV; (−1/−2) at 3.01 eV.", "At a charge of +2, it has 4 O at 1.75 Å, where La had 4 O at 2.40 to 2.45 Å and 3 Se at 3.14 Å (of which 3 Se are now 3.84 to 3.88 Å away), and lies 0.9 Å off the site. At a charge of +1, with one unpaired electron and 92% of the atoms' spin on one V, it has 4 O at 1.78 to 1.89 Å, where La had 4 O at 2.40 to 2.45 Å and 3 Se at 3.14 Å (of which 3 Se are now 3.69 to 3.75 Å away), and lies 0.7 Å off the site. At a charge of 0, with two unpaired electrons and 97% of the atoms' spin on one V, it has 4 O at 1.95 to 2.00 Å, where La had 4 O at 2.40 to 2.45 Å and 3 Se at 3.14 Å (of which 3 Se are now 3.61 Å away), and lies 0.6 Å off the site. At a charge of −1, with three unpaired electrons and 97% of the atoms' spin on one V, it has 3 O at 2.05 to 2.10 Å and 1 Se at 2.82 Å, where La had 4 O at 2.40 to 2.45 Å and 3 Se at 3.14 Å (of which 1 O is now 3.45 Å away and 2 Se are now 3.59 to 3.62 Å away), and lies 0.7 Å off the site. At a charge of −2, with four unpaired electrons and 91% of the atoms' spin on one V, it has 3 O at 2.09 to 2.16 Å and 1 Se at 2.81 Å, where La had 4 O at 2.40 to 2.45 Å and 3 Se at 3.14 Å (of which 1 O is now 3.73 Å away and 2 Se are now 3.90 Å away), and lies 1.0 Å off the site.", "Where V has a partly filled d or f shell, its levels are less sure, since its structures and spins come from semilocal functionals, and a hybrid too can misplace such a shell. Much of the conduction-band bottom lies on La, whose 4f levels r²SCAN misplaces, so the defect's levels are less sure than usual. That near the conduction-band bottom, and at so high a charge, (−1/−2) may not lie in the gap at all, given the error of the correction for the cell's size.", "HSE06 often makes so wide a gap too narrow, by a few tenths of an eV or, in the widest, by over 2 eV, so levels may lie further from one edge or both than is given, and one just inside the true gap may be missed."]}, "run_times": {"this_property": ["Our DFT code, r²SCAN single point (5 atoms, 144 k-points): 4 s on 4 vCPUs (Intel Xeon 6975P-C).", "Our DFT code, HSE06 single point (5 atoms, 144 k-points): 18 s on 16 vCPUs (AMD EPYC).", "Our DFT code, r²SCAN single point with band energies (5 atoms, 196 k-points, bands at 4 k-points): 6 s on 4 vCPUs (Intel Xeon Platinum 8375C).", "Our DFT code, r²SCAN DFPT Γ-point phonons, permittivity and Born charges with their ground state (5 atoms, 196 k-points, further k-points of its own for the field's response): 12 s on 16 vCPUs (AMD EPYC).", "pydefect, finite-size charge corrections, 51 runs: 2 to 4 s each on 4 vCPUs, summing to 2.0 min.", "Its runs, timed or not, include those on the perfect crystal, and the semilocal search for the defect's structures."]}}